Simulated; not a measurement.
{"formula": "Cd4TeSeS2", "space_group": "I-42m", "property": "point defect", "of": {"defect": "Se vacancy"}, "method": {"name": "HSE06 supercell at one k-point, with the atoms held where r²SCAN+rVV10 left them after a search in PBEsol, and corrected for its size", "program": "VASP 6.6.1, with our DFT code for the band gap and the permittivities, and pydefect 0.10.1 for the correction", "known_error": "Seven anion vacancies' levels were 0.5 eV from measured ones on average."}, "notes": ["Charges from +2 to 0 were calculated, in a supercell of 48 atoms whose images lie 11.4 Å apart. There, at one mean-value k-point, away from Γ, VASP relaxed seven defect structures with PBEsol, and then, with r²SCAN+rVV10, the best at each charge that the defect held. A relaxation stops, often at its first step in the second functional, once it is predicted to gain under 4 meV more in the first or 8 meV in the second, and that gain is counted. One that runs out of steps may have up to 50 meV left. The size correction (after Kumagai and Oba) uses a static permittivity of 9.8.", "The remaining notes are on the crystal's structure and ground state.", "Without spin–orbit coupling, a narrow gap in r²SCAN+rVV10 of a compound of Sb, Te, Hg or Tl can be too wide as well as too narrow.", "With spin–orbit coupling a gap in r²SCAN+rVV10 is usually too narrow, so it needn't be nearer the real one than the gap without."], "caution": "Some of these results are doubtful; see the notes after them.", "structure": {"cell": {"a": 6.09, "c": 12.104}, "sites": [["Cd", "8i", 0.2392, 0.2392, 0.3644], ["Te", "2a", 0, 0, 0], ["Se", "2b", 0, 0, 0.5], ["S", "4d", 0, 0.5, 0.25]], "relaxed_in": "r²SCAN+rVV10", "starting_structure": "a calculated one from the Alexandria database"}, "values": {"host_band_gap_eV": 1.59, "stable_charges": [2, 0], "further_charges_may_be_stable": true, "transition_levels": [{"charges": "+2/0", "above_valence_band_eV": 1.03, "below_conduction_band_eV": 0.57}]}, "ground_state": {"method": "r²SCAN+rVV10", "program": "our DFT code", "energy_above_hull_meV_per_atom": 24, "magnetic_order": "none"}, "notes_on_the_results": {"notes": ["VASP then ran HSE06 on three of the defect's structures and on the perfect cell, with the atoms held. Those are the states that were stable in r²SCAN or might become so, and the hybrid hasn't tested any other charge. The valence-band top is the perfect cell's highest level, moved by r²SCAN's step from its k-point to the true top, and the gap of 1.6 eV is HSE06's by our DFT code. These values leave out spin–orbit coupling, which narrows the ground state's gap by 0.14 eV.", "As the Fermi level rises through the gap, the defect's charge goes from +2 to 0. (+2/0) lies 1.03 eV above the valence-band top and 0.57 eV below the conduction-band bottom. It takes more than one electron at once (negative U), and there the charge +1 lies 0.31 eV higher. No negative state was found to be stable in the gap.", "Counting from the valence-band top, the study from r²SCAN+rVV10's energies, in the same gap, has (+2/0) at 0.83 eV.", "At a charge of +2, its 4 nearest Cd (at first 2.63 Å away) move about 0.6 Å outwards. At a charge of 0, its 4 nearest Cd (at first 2.63 Å away) move by up to 0.5 Å outwards and 0.6 Å inwards.", "No run was made at a negative charge, since the search stops where PBEsol shows no level of the defect's own for more electrons, so such a state isn't ruled out."]}, "run_times": {"this_property": ["Our DFT code, r²SCAN single point, 2 runs (8 atoms): 6 s (75 k-points) and 24 s (200 k-points) on 4 vCPUs.", "Our DFT code, r²SCAN single point with band energies, 3 runs (8 atoms, 75 k-points): from 10 s (bands at 4 k-points) to 15 s (bands at 3 k-points) on 4 vCPUs (Intel Xeon), summing to 36 s.", "Our DFT code, HSE06 single point (8 atoms, 75 k-points): 44 s on 16 vCPUs (AMD EPYC).", "Our DFT code, r²SCAN DFPT Γ-point phonons, permittivity and Born charges with their ground state (8 atoms, 5×5×5 k-mesh, 8×8×8 k-mesh for the density and further k-points of its own for the field's response): 2.3 min on 16 vCPUs (AMD EPYC).", "pydefect, finite-size charge corrections, 8 runs: 2 to 4 s each on 4 vCPUs (AMD EPYC), summing to 19 s.", "Its runs, timed or not, include those on the perfect crystal, and the semilocal search for the defect's structures."]}}